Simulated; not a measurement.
{"formula": "MgBeSe2", "space_group": "I-42d", "property": "point defect", "of": {"defect": "interstitial H"}, "method": {"name": "HSE06 supercell at one k-point, with the atoms held where r²SCAN left them after a search in PBEsol, and corrected for its size", "program": "VASP 6.6.1, with our DFT code for the band gap and the permittivities, and pydefect 0.10.1 for the correction", "known_error": "Hydrogen's levels were 0.09 eV from measured ones on average in eight semiconductors, though in wide gaps it came out deep where a shallow state is also seen."}, "notes": ["Charges from +1 to −1 were calculated, in a supercell of 48 atoms whose images lie 10.4 Å apart. There, at one mean-value k-point, away from Γ, VASP relaxed ten defect structures with PBEsol, and then, with r²SCAN, the best at each charge that the defect held. A relaxation stops, often at its first step in the second functional, once it is predicted to gain under 4 meV more in the first or 8 meV in the second, and that gain is counted. One that runs out of steps may have up to 50 meV left. The size correction (after Kumagai and Oba) uses a static permittivity of 7.5 to 7.7 by axis.", "Only its likeliest places were calculated, so a lower one may have been missed. Only the nearest neighbours are listed, so longer bonds may be left out.", "The remaining notes are on the crystal's structure and ground state.", "The gap in r²SCAN is typically 20 to 30% too narrow, by our tests."], "caution": "Some of these results are doubtful; see the notes after them.", "values": {"host_band_gap_eV": 3.65, "stable_charges": [1, -1], "transition_levels": [{"charges": "+1/-1", "above_valence_band_eV": 1.73, "below_conduction_band_eV": 1.92}]}, "structure": {"cell": {"a": 5.644, "c": 10.715}, "sites": [["Mg", "4a", 0, 0, 0], ["Be", "4b", 0, 0, 0.5], ["Se", "8d", 0.2962, 0.25, 0.125]], "relaxed_in": "r²SCAN", "starting_structure": "a calculated one from the Alexandria database"}, "ground_state": {"method": "r²SCAN", "program": "our DFT code", "energy_above_hull_meV_per_atom": 44, "magnetic_order": "none"}, "notes_on_the_results": {"notes": ["VASP then ran HSE06 on four of the defect's structures and on the perfect cell, with the atoms held. Those are the states that were stable in r²SCAN or might become so, and the hybrid hasn't tested any other charge. The valence-band top is the perfect cell's highest level, moved by r²SCAN's step from its k-point to the true top, and the gap of 3.6 eV is HSE06's by our DFT code.", "As the Fermi level rises through the gap, the defect's charge goes from +1 to −1. (+1/−1) lies 1.73 eV above the valence-band top and 1.92 eV below the conduction-band bottom. It takes more than one electron at once (negative U), and there the charge 0 lies 0.80 eV higher.", "Counting from the valence-band top, the study from r²SCAN's energies, in the same gap, has (+1/−1) at 1.68 eV.", "At a charge of +1, it has 1 Se at 1.50 Å. At a charge of −1, it has 1 Be at 1.42 Å and 2 Mg at 2.01 to 2.06 Å, and one Be atom has moved 1.1 Å towards it.", "HSE06 often makes so wide a gap too narrow, by a few tenths of an eV or, in the widest, by over 2 eV, so levels may lie further from one edge or both than is given, and one just inside the true gap may be missed."]}, "run_times": {"this_property": ["Our DFT code, r²SCAN single point (8 atoms, 75 k-points): 3 s on 4 vCPUs (Intel Xeon 6975P-C).", "Our DFT code, HSE06 single point with band energies (8 atoms, 32 k-points, bands at 1 k-point): 23 s on 16 vCPUs (AMD EPYC).", "Our DFT code, r²SCAN single point with band energies (8 atoms, 5×5×5 k-mesh, bands at 4 k-points): 10 s on 4 vCPUs (AMD EPYC).", "Our DFT code, r²SCAN DFPT Γ-point phonons, permittivity and Born charges with their ground state (8 atoms, 75 k-points, further k-points of its own for the field's response): 20 s on 16 vCPUs (AMD EPYC).", "pydefect, finite-size charge corrections, 21 runs: 2 to 4 s each on 4 vCPUs (AMD EPYC), summing to 63 s.", "Its runs, timed or not, include those on the perfect crystal, and the semilocal search for the defect's structures."]}}